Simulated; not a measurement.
{"formula": "Al2SnO5", "space_group": "Cmcm", "property": "band gap under pressure", "method": {"name": "r²SCAN, from cells of slightly less and more volume with the shape and atoms relaxed, at 0 K", "program": "dft", "known_error": "In our tests of r²SCAN on nine mostly stiff crystals without moments, the gap's dE/d ln V was on average 1.0 eV from the measured one and its dE/dP 7 meV per GPa, though a soft crystal's error per GPa can be many times that."}, "notes": ["The slopes leave out spin–orbit coupling, which can change them.", "The remaining notes are on the crystal's structure and ground state.", "The gap in r²SCAN is typically 20 to 30% too narrow, by our tests."], "structure": {"cell": {"a": 3.637, "b": 9.571, "c": 10.057}, "sites": [["Al", "8f", 0, 0.1361, 0.0528], ["Sn", "4c", 0, 0.8133, 0.25], ["O", "4c", 0, 0.2226, 0.25], ["O", "8f", 0, 0.0435, 0.6097], ["O", "8f", 0, 0.3102, 0.5659]], "relaxed_in": "r²SCAN", "starting_structure": "a calculated one from the Alexandria database"}, "values": {"gap_slope_with_pressure_meV_per_GPa": 32.6, "gap_slope_with_log_volume_eV": -6.06, "least_direct_gap_slope_with_log_volume_eV": -6.11, "hydrostatic_bulk_modulus_GPa": 186}, "ground_state": {"method": "r²SCAN", "program": "dft", "energy_above_hull_meV_per_atom": 98, "band_gap_eV": 4.05, "band_gap_with_spin_orbit_eV": 4.06, "magnetic_order": "none"}, "notes_on_the_results": {"notes": ["With 2% less and more volume (steps of 0.02 in ln V), and the shape and atoms relaxed, the pressure changes by +3.89 and −3.55 GPa, which is a bulk modulus of 186 GPa. Each 1% of volume changes a by 0.27%, b by 0.31% and c by 0.41%.", "The r²SCAN gap changes by +119 meV when squeezed and by −123 meV when stretched, so dE/d ln V is −6.06 eV and dE/dP is 32.6 meV per GPa.", "The least direct gap changes by +122 meV when squeezed and by −123 meV when stretched, so its dE/d ln V is −6.11 eV and its dE/dP is 32.9 meV per GPa."]}, "run_times": {"this_property": ["r²SCAN relaxation in a fixed cell, 8 runs (16 atoms, 240 k-points): from 8 s (1 step) to 15 s (4 steps) on 16 vCPUs (AMD EPYC), summing to 95 s.", "r²SCAN single point with band energies, 3 runs (16 atoms, 80 k-points, bands at 46 k-points): 10 to 11 s each on 4 vCPUs (AMD EPYC), summing to 31 s.", "Together these used 27 vCPU-minutes."]}}